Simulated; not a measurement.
{"formula": "AgCuHgSiS4", "space_group": "I-4", "property": "point defect", "of": {"defect": "Al on Si's site"}, "method": {"name": "HSE06 supercell at one k-point, with the atoms held where r²SCAN left them after a search in PBEsol, and corrected for its size", "program": "VASP 6.6.1, with our DFT code for the band gap and the permittivities, and pydefect 0.10.1 for the correction", "known_error": "Only two deep acceptors' levels were checked, which were 0.06 and 0.13 eV deeper than measured."}, "notes": ["Charges from +1 to −1 were calculated, in a supercell of 48 atoms whose images lie 10.3 Å apart. There, at one mean-value k-point, away from Γ, VASP relaxed nine defect structures with PBEsol, and then, with r²SCAN, the best at each charge that the defect held. A relaxation stops, often at its first step in the second functional, once it is predicted to gain under 4 meV more in the first or 8 meV in the second, and that gain is counted. One that runs out of steps may have up to 50 meV left. The size correction (after Kumagai and Oba) uses a static permittivity of 10.4 to 15.5 by axis.", "Only the nearest neighbours are listed, so longer bonds may be left out.", "The remaining notes are on the crystal's structure and ground state.", "r²SCAN puts Cu's and Ag's filled d levels too high, so such a compound's gap is typically 0.6 to 1.1 eV too narrow, and can close."], "caution": "Some of these results are doubtful; see the notes after them.", "values": {"host_band_gap_eV": 1.46, "stable_charges": [0, -1], "transition_levels": [{"charges": "0/-1", "above_valence_band_eV": null, "below_conduction_band_eV": null}]}, "structure": {"cell": {"a": 5.574, "c": 10.657}, "sites": [["Ag", "2a", 0, 0, 0], ["Cu", "2b", 0, 0, 0.5], ["Hg", "2c", 0, 0.5, 0.25], ["Si", "2d", 0, 0.5, 0.75], ["S", "8g", 0.197, 0.2662, 0.6277]], "relaxed_in": "r²SCAN", "starting_structure": "a calculated one from the Open Quantum Materials Database"}, "ground_state": {"method": "r²SCAN", "program": "our DFT code", "energy_above_hull_meV_per_atom": 7, "magnetic_order": "none"}, "notes_on_the_results": {"notes": ["VASP then ran HSE06 on three of the defect's structures and on the perfect cell, with the atoms held. Those are the states that were stable in r²SCAN or might become so, and the hybrid hasn't tested any other charge. The valence-band top is the perfect cell's highest level, moved by r²SCAN's step from its k-point to the true top, and the gap of 1.5 eV is HSE06's by our DFT code. These values leave out spin–orbit coupling, which narrows the ground state's gap by 0.03 eV.", "A carrier that is widely spread in r²SCAN isn't shown to be localised in the hybrid. In so small a cell its exchange with itself and the size correction then make its level too deep, so that isn't settled. In our tests such acceptors came out 0.15 to 0.35 eV deeper than measured.", "As the Fermi level rises through the gap, the defect's charge goes from 0 to −1. (0/−1) isn't settled, and came out 0.28 eV above the valence-band top and 1.18 eV below the conduction-band bottom. No positive state was found to be stable in the gap (though the crossing (+1/0) lies only 0.47 eV inside the valence band).", "Counting from the valence-band top, the study from r²SCAN's energies, in the same gap, has (0/−1) at 0.09 eV.", "At a charge of −1, it has 4 S at 2.24 Å, where Si had 4 S at 2.15 Å. At a charge of 0, with one unpaired electron and 37% of the atoms' spin on two Cu and one S, it has 4 S at 2.25 Å, where Si had 4 S at 2.15 Å.", "At a charge of +1, HSE06 leaves a force of 0.7 eV/Å, net of any in the perfect cell, on an atom of a localised state that misses being stable by 0.47 eV, so that state might gain up to some tenths of an eV by relaxing."]}, "run_times": {"this_property": ["Our DFT code, r²SCAN single point (8 atoms, 4×4×4 k-mesh): 6 s on 4 vCPUs (AMD EPYC).", "Our DFT code, HSE06 single point with band energies (8 atoms, 5×5×5 k-mesh, bands at 2 k-points): 60 s on 16 vCPUs (AMD EPYC).", "Our DFT code, r²SCAN single point with band energies (8 atoms, 128 k-points, bands at 4 k-points): 11 s on 4 vCPUs (AMD EPYC).", "Our DFT code, r²SCAN DFPT Γ-point phonons, permittivity and Born charges with their ground state (8 atoms, 245 k-points, 980-point k-mesh for the density and further k-points of its own for the field's response): 62 s on 16 vCPUs (AMD EPYC).", "pydefect, finite-size charge corrections, 10 runs: 2 to 3 s each on 4 vCPUs, summing to 22 s.", "Its runs, timed or not, include those on the perfect crystal, and the semilocal search for the defect's structures."]}}